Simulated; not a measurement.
{"formula": "Tl3OsF8", "space_group": "P6_3mc", "property": "Bader charges", "method": {"name": "r²SCAN, with Bader's analysis of the density", "program": "our DFT code", "known_error": "In our tests on over 100 crystals, our DFT code's and VASP's mean charges of an element differed by 0.01 e in the median, and by about 0.3 e at most, in perchlorates, where our DFT code's match a calculation with all the electrons."}, "notes": ["Sites are numbered by element in the order of the structure's list, and are given only where an element's atoms differ by 0.05 e or more.", "A Bader charge is not an oxidation state: in a salt it's usually smaller, and in an alloy it also counts how the atoms share the space.", "Our own script averages the atoms' charges, and gives any maximum of the density on a bond between two like atoms of a non-metal or metalloid to those atoms.", "The values leave out spin–orbit coupling.", "The remaining notes are on the crystal's structure and ground state.", "With spin–orbit coupling a gap in r²SCAN is usually too narrow, so it needn't be nearer the real one than the gap without.", "The magnetic orders were compared without spin–orbit coupling, which is strong on Os, and can change which is lowest.", "r²SCAN can choose the wrong magnetic order, or give one to a crystal that really has none."], "caution": "The crystal's structure or ground state is in some doubt; see the notes after the results.", "structure": {"cell": {"a": 8.192, "c": 7.37}, "sites": [["Tl", "6c", 0.1567, 0.8433, 0], ["Os", "2b", "1/3", "2/3", 0.4771], ["F", "2a", 0, 0, 0.2693], ["F", "2b", "1/3", "2/3", 0.9783], ["F", "6c", 0.2227, 0.7773, 0.6209], ["F", "6c", 0.4439, 0.5561, 0.3335]], "relaxed_in": "r²SCAN", "starting_structure": "a calculated one from the Alexandria database"}, "values": {"mean_charges_e": {"Tl": 0.89, "Os": 2.72, "F": -0.67}, "charges_of_unlike_sites_e": {"F1": -0.83, "F2": -0.79, "F3": -0.63, "F4": -0.63}, "mean_basin_volumes_Å3": {"Tl": 28.5, "Os": 10.5, "F": 14.8}}, "ground_state": {"method": "r²SCAN", "program": "our DFT code", "energy_above_hull_meV_per_atom": 40, "magnetic_order": "antiferromagnetic"}, "notes_on_the_results": {"notes": ["The remaining notes are on the crystal's structure and ground state.", "The ground state's band edges weren't searched for again with spin–orbit coupling, so its gap with that may be too wide.", "Without a U, the gap in r²SCAN of a compound with moments on an open d shell can be several times too narrow."]}, "run_times": {"this_property": ["Our DFT code, r²SCAN single point with Bader charges (48 atoms, 108 k-points, spin-polarised): 4.7 min on 16 vCPUs (Intel Xeon)."]}}